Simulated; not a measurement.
{"material": "amorphous Ti₆₄Nb₂₂Hf₁₄ oxide", "family": "optical oxide films and glasses", "design": {"base": "Ti", "second": "Hf", "second_percent": 14, "third": "Nb", "third_percent": 22, "fourth": null, "fourth_percent": 0}, "nominal_atomic_percent": {"Hf": 4.5, "Nb": 7.07, "O": 67.85, "Ti": 20.58}, "method": "One cell of this glass, which learned potentials quenched from the melt and DFT then relaxed. One cell's values scatter about the glass's. Springs kept the hot anions from pairing. So fast a quench leaves more disorder than a real glass has, and the composition may really crystallise or unmix. VASP then calculated the cells in r²SCAN+rVV10 at one k-point, without spin. A cell counts as relaxed if no force is over 0.15 eV/Å. A learned potential proposes how the ions follow a strain or a field, and directions in which it slides are pinned. That can leave one cell's modulus a fifth too high. The moduli are Voigt's averages, an upper bound. Neighbours are counted within 1.32 times the cation's usual distance to its three nearest anions, and their means are over the cations. The mean bond length averages each kind of bond's median. The formation energy is from the elements' crystals and molecules, whose runs had their own cutoff and k-meshes, with no correction. The electrons' responses are plain r²SCAN's. The spectrum is of independent electrons on a finer mesh, with the empty bands raised by HSE06's shift. Tauc's line is fitted where α is 30,000 to 200,000 per cm, and no gap is given where it ends well below the cells' lowest transitions. The index is at 633 nm, from ε∞ in a finite field, with that spectrum's dispersion.", "check_against_measurements": {"summary": "Against measurements on dense films and bulk glasses of oxides and oxynitrides, this method's mean error, and its root-mean-square error in a change, were: density 1% low and 5% (45 cases); Young's modulus 18% low and 21% (29 cases); index 1% high and 3% (34 cases); dielectric constant κ 3% low and 37% (76 cases); Tauc gap 13% low and 23% (31 cases, and 1 with no value). Over amorphous materials of all sorts, they were 1% high and 2% for 50 bond lengths, and 1% high and 13% for 53 coordination numbers. No formation energy or thermal conductivity was compared.", "properties": {"density": {"bar": "met", "least_change_taken_as_resolved": "12%"}, "Young's modulus": {"bar": "missed, with an error in a change of 21% (23% among films), against a bar of 11% and 64% for predicting no change", "least_change_taken_as_resolved": "26%"}, "refractive index": {"bar": "missed, with an error in a change of 4.1% among films, against a bar of 3.5% and 19% for predicting no change", "least_change_taken_as_resolved": "7%"}, "dielectric constant κ": {"bar": "missed, with an error in a change of 37% (45% among films), against a bar of 15% and 90% for predicting no change", "least_change_taken_as_resolved": "57%"}, "Tauc gap": {"bar": "missed, with an error in a change of 23%, against a bar of 9% and 39% for predicting no change", "least_change_taken_as_resolved": "26%"}, "mean bond length": {"bar": "missed, with an error in a change of 2.7% among films, against a bar of 2% and 22% for predicting no change", "least_change_taken_as_resolved": "4%"}, "mean coordination number": {"bar": "missed, with an error in a change of 13% (15% among films), against a bar of 10% and 69% for predicting no change", "least_change_taken_as_resolved": "17%"}}}, "atoms_in_the_cell": {"Hf": 4, "Nb": 8, "O": 68, "Ti": 20}, "density_g_per_cm3": 4.646, "youngs_modulus_gpa": 106.125, "mean_coordination": 5.594, "mean_bond_length_angstrom": 1.954, "formation_energy_ev_per_atom": -3.226, "static_dielectric_constant": 28.462, "refractive_index": 2.29, "tauc_gap_ev": 4.242, "bulk_modulus_gpa": 77.17, "shear_modulus_gpa": 41.755, "electronic_dielectric_constant": 4.964, "hse06_gap_between_levels_at_gamma_ev": 4.274, "failures": [], "structure_from_the_learned_potential": {"cubic_cell_side_angstrom": 10.796, "positions_angstrom": {"Hf": [[0.005, 8.796, 1.278], [6.233, 5.066, 0.254], [1.925, 5.952, 3.419], [5.275, 6.815, 3.449]], "Nb": [[2.004, 3.396, 0.79], [8.0, 2.377, 10.168], [7.178, 2.335, 3.969], [3.635, 9.27, 1.73], [3.402, 8.612, 8.676], [9.921, 10.175, 8.411], [1.044, 5.291, 8.468], [9.882, 10.613, 4.299]], "O": [[8.129, 4.329, 10.131], [0.785, 6.161, 6.834], [6.972, 8.568, 6.387], [6.38, 3.054, 0.668], [2.933, 9.58, 3.429], [5.23, 2.455, 3.301], [1.742, 7.517, 4.727], [10.25, 5.922, 9.126], [6.558, 0.989, 10.115], [10.548, 1.593, 4.17], [9.809, 7.802, 2.76], [5.14, 5.152, 6.615], [4.665, 0.05, 1.476], [0.834, 3.071, 2.35], [10.4, 10.313, 2.576], [8.168, 9.575, 9.104], [0.76, 0.487, 8.422], [8.176, 9.615, 4.018], [9.115, 2.422, 0.891], [0.33, 9.578, 5.209], [6.013, 9.066, 10.18], [4.878, 9.755, 7.896], [7.798, 5.711, 7.131], [9.615, 0.34, 6.772], [9.531, 2.883, 6.644], [3.493, 8.236, 0.001], [6.796, 0.287, 7.176], [7.268, 6.561, 4.279], [10.625, 4.585, 0.55], [9.105, 1.359, 9.02], [2.377, 6.824, 9.17], [3.555, 7.27, 2.313], [7.054, 1.049, 2.383], [2.894, 4.773, 7.509], [10.654, 9.97, 10.308], [8.692, 5.473, 1.775], [9.589, 7.168, 5.351], [8.38, 3.499, 3.313], [7.364, 6.651, 10.541], [5.736, 4.59, 8.959], [5.836, 5.56, 2.113], [1.434, 2.059, 6.094], [9.543, 7.697, 0.07], [4.632, 8.323, 5.199], [3.677, 10.667, 5.804], [2.631, 5.013, 1.786], [6.883, 3.07, 5.763], [8.246, 1.139, 4.908], [2.953, 10.321, 9.427], [1.945, 4.26, 4.658], [2.123, 4.695, 10.185], [3.86, 5.709, 4.394], [7.914, 9.404, 1.348], [10.409, 8.583, 7.654], [2.685, 1.495, 3.652], [5.791, 0.192, 4.557], [5.584, 8.709, 2.635], [1.248, 7.193, 1.36], [0.641, 3.484, 8.352], [4.762, 7.287, 8.253], [1.309, 1.896, 10.675], [4.134, 2.736, 5.753], [2.351, 8.606, 7.099], [3.693, 2.617, 0.956], [1.873, 9.949, 1.055], [7.289, 2.807, 8.197], [4.413, 5.782, 10.552], [10.697, 5.313, 3.4]], "Ti": [[0.2, 2.024, 7.346], [6.651, 4.34, 7.296], [1.319, 2.478, 4.28], [5.295, 1.832, 1.534], [2.996, 9.011, 5.199], [4.249, 5.628, 8.579], [7.701, 8.464, 10.638], [0.397, 7.794, 6.098], [9.871, 3.778, 1.987], [2.75, 6.484, 0.416], [7.837, 7.086, 5.944], [6.937, 10.005, 2.797], [6.384, 10.38, 8.985], [1.476, 0.164, 10.241], [9.266, 5.81, 10.696], [8.138, 1.772, 6.832], [9.181, 6.355, 3.374], [5.689, 9.897, 6.139], [3.556, 4.442, 5.798], [4.154, 1.288, 4.68]]}}, "structure_relaxed_by_dft": {"cubic_cell_side_angstrom": 10.777, "positions_angstrom": {"Hf": [[10.773, 8.786, 1.288], [6.229, 5.069, 0.253], [1.923, 5.971, 3.402], [5.273, 6.811, 3.461]], "Nb": [[2.013, 3.4, 0.791], [7.964, 2.385, 10.146], [7.155, 2.34, 3.958], [3.629, 9.244, 1.746], [3.402, 8.6, 8.676], [9.874, 10.157, 8.417], [1.05, 5.274, 8.435], [9.851, 10.599, 4.303]], "O": [[8.133, 4.33, 10.092], [0.79, 6.133, 6.8], [6.976, 8.573, 6.391], [6.402, 3.075, 0.67], [2.947, 9.577, 3.438], [5.233, 2.45, 3.258], [1.748, 7.518, 4.722], [10.244, 5.921, 9.107], [6.472, 1.001, 10.158], [10.533, 1.593, 4.182], [9.757, 7.78, 2.746], [5.135, 5.136, 6.589], [4.668, 0.041, 1.477], [0.836, 3.062, 2.343], [10.364, 10.303, 2.573], [8.117, 9.538, 9.09], [0.74, 0.484, 8.412], [8.158, 9.591, 4.021], [9.11, 2.415, 0.864], [0.308, 9.552, 5.212], [5.971, 9.062, 10.188], [4.873, 9.731, 7.893], [7.791, 5.7, 7.136], [9.593, 0.32, 6.76], [9.535, 2.862, 6.649], [3.47, 8.224, 10.759], [6.767, 0.298, 7.179], [7.241, 6.549, 4.296], [10.629, 4.587, 0.554], [9.029, 1.284, 9.026], [2.362, 6.809, 9.145], [3.554, 7.263, 2.308], [7.074, 1.047, 2.382], [2.895, 4.753, 7.489], [10.642, 9.935, 10.288], [8.667, 5.452, 1.757], [9.567, 7.149, 5.344], [8.377, 3.492, 3.303], [7.351, 6.643, 10.483], [5.72, 4.568, 8.956], [5.839, 5.572, 2.11], [1.487, 2.064, 6.076], [9.516, 7.69, 0.078], [4.63, 8.301, 5.198], [3.687, 10.654, 5.808], [2.637, 5.004, 1.782], [6.881, 3.079, 5.749], [8.225, 1.135, 4.908], [2.955, 10.322, 9.409], [1.937, 4.263, 4.639], [2.13, 4.689, 10.151], [3.85, 5.698, 4.378], [7.911, 9.408, 1.34], [10.372, 8.561, 7.648], [2.678, 1.493, 3.613], [5.782, 0.198, 4.536], [5.579, 8.689, 2.626], [1.245, 7.177, 1.384], [0.656, 3.455, 8.356], [4.751, 7.268, 8.228], [1.312, 1.9, 10.66], [4.156, 2.725, 5.714], [2.338, 8.589, 7.096], [3.712, 2.624, 0.934], [1.866, 9.926, 1.058], [7.271, 2.791, 8.184], [4.409, 5.791, 10.538], [10.684, 5.313, 3.385]], "Ti": [[0.25, 2.014, 7.322], [6.637, 4.329, 7.29], [1.321, 2.486, 4.253], [5.307, 1.812, 1.483], [2.996, 8.989, 5.218], [4.237, 5.608, 8.565], [7.674, 8.449, 10.624], [0.382, 7.787, 6.1], [9.851, 3.767, 1.969], [2.734, 6.465, 0.395], [7.824, 7.076, 5.953], [6.929, 9.992, 2.79], [6.344, 10.38, 9.003], [1.477, 0.167, 10.231], [9.257, 5.81, 10.663], [8.135, 1.756, 6.809], [9.152, 6.322, 3.367], [5.691, 9.899, 6.138], [3.548, 4.426, 5.769], [4.142, 1.276, 4.646]]}}, "run_times": ["melt and quench on the learned potential PET-MAD-S 1.6 (with VASP's single points, to correct its pressure), 6 runs (99 to 103 atoms): 9,318 to 10,153 s each on 4 vCPUs (AMD EPYC).", "r²SCAN+rVV10 relaxation in VASP, 6 runs (99 to 103 atoms): 413 to 1,460 s each on 16 vCPUs (AMD EPYC, Intel Xeon).", "r²SCAN response to a field in VASP, 4 runs (99 to 103 atoms): 1,670 to 3,171 s each on 16 vCPUs (AMD EPYC, Intel Xeon).", "r²SCAN response to a field in VASP (again, by damped steps, as the Born charges had missed their sum rule) (103 atoms): 3,724 s on 16 vCPUs (Intel Xeon).", "r²SCAN+rVV10 force constants in VASP, 4 runs (99 to 103 atoms): 898 to 1,742 s each on 16 vCPUs (AMD EPYC).", "r²SCAN+rVV10 elastic constants in VASP, 6 runs (99 to 103 atoms): 1,043 to 2,663 s each on 16 vCPUs (AMD EPYC, Intel Xeon).", "HSE06 levels in VASP, 4 runs (99 to 103 atoms): 226 to 417 s each on 16 vCPUs (AMD EPYC, Intel Xeon).", "r²SCAN optical spectrum in VASP, 4 runs (99 to 103 atoms): 618 to 1,084 s each on 16 vCPUs (AMD EPYC, Intel Xeon)."]}